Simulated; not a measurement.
{"molecule": "CoHCl2", "what": "The cross section and rate for the ionisation of dichlorohydridocobalt by electrons, with its polarisability, in the gas", "formula": "HCl2Co", "about": "Each species is calculated as one molecule in vacuum, in its lowest form found. Molecules are chosen to fill series, and some have never been made.", "series": ["The ions of MHCl2, in the gas", "The ions of CoCl2X, in the gas", "The ions of CoH₃₋ₙClₙ, in the gas", "The ions of CoHClₙ, in the gas"], "method": {"structure": "The lowest form found of the neutral, a triplet, from starts that the learned potential OrbMol-v2 proposed. It was relaxed in ωB97X-D3(BJ), in PySCF.", "cross_section": "The binary-encounter-Bethe (BEB) model of Kim and Rudd (Phys. Rev. A 50, 3954), a formula with no fitted constant, on the binding and kinetic energies of Hartree–Fock orbitals from PySCF 2.15.1. Those are in def2-TZVP. The level with the largest share (44%) of the orbital that ωB97X-D3(BJ)'s ion lacks is moved to ωB97M-V's vertical ionisation energy, as is any that lies above that, and the others keep Hartree–Fock's energies, which are often too deep. The rates depend strongly on those levels, so they're rougher than the peak. It's the total over all the ions that a collision gives, but leaves out excitation followed by autoionisation. Orbitals of like energies are listed together. Atoms beyond Ne have that basis uncontracted, and SBKJC core potentials, after Huo and Kim (Chem. Phys. Lett. 319, 576). Ionisation from those cores is left out.", "on_G₀W₀'s_levels": "The same sum, on ωB97X-D3(BJ)'s orbitals in that basis, with their binding energies from PySCF's G₀W₀ (density-fitted, by analytic continuation), and with no level moved. Each estimates a band of the photoelectron spectrum, without spin–orbit coupling, though beyond about 20 eV a real band often breaks up into satellites. Levels that DFT puts deeper than 40 eV only keep DFT's energies, and are marked so. A level's make-up is Löwdin's, in the free atoms' orbitals. Each spin has levels of its own, which only roughly stand for the ion's multiplets.", "dipole_and_polarisability": "ωB97M-V without its VV10 term, in PySCF, with all electrons in x2c-TZVPPall and diffuse functions. The polarisability is the electronic part alone, from the dipole in small static fields."}, "checks_against_measurements": ["On 1 measured peak cross section of a transition metal's compound, BEB on Hartree–Fock's levels is off by 0.30 Å² (2.0%), but that is too few to judge. BEB on G₀W₀'s levels is off by 9.7%.", "The rates, and the cross sections away from the peak, aren't checked.", "On 23 measured first photoelectron bands of transition metals' compounds (mostly closed shells), G₀W₀ is off by a mean of 0.25 eV (2.6%) and at most 0.7 eV, which passes the limit of 5% that was set beforehand. Their deeper levels aren't checked.", "On 16 measured polarisabilities (of hydrides, halides, three metallocenes and OsO4), ωB97M-V is off by a mean of 0.31 Å³ (3.6%), which passes the limit of 6% that was set beforehand, as do its trends. It had no case like this one, so this counts as unchecked."], "doubts": ["Some of these results are doubtful; see the notes after them."], "vertical_ionisation_energy_eV": {"ωB97M-V": 10.48, "PBE0-D3(BJ)": 10.15, "r²SCAN-D4": 9.78, "B2GP-PLYP-D3(BJ)": 10.26, "CCSD(T)": 10.22}, "Hartree–Fock_orbitals_[binding_eV,kinetic_eV,electrons]": [[11.9, 33.5, 1], [12.2, 32.6, 1], [12.2, 44.2, 1, "moved to the ionisation energy"], [12.4, 24.8, 1], [12.5, 31.5, 1], [12.7, 22.1, 3], [13.1, 26.1, 1], [13.6, 26.2, 1], [14.1, 33.8, 1], [14.5, 33.9, 1], [17.2, 125.6, 1], [17.4, 204.0, 1], [18.2, 84.7, 1], [20.1, 214.5, 2], [20.4, 192.0, 1], [21.5, 218.2, 2], [28.9, 15.5, 2], [29.3, 21.0, 1], [29.4, 15.6, 1], [79.5, 113.9, 3], [88.9, 116.2, 3], [123.5, 60.2, 1], [131.4, 60.9, 1]], "BEB_cross_section_Å²": {"12 eV": 0.0762, "15 eV": 1.15, "20 eV": 3.33, "30 eV": 6.24, "50 eV": 8.7, "70 eV": 9.25, "100 eV": 9.07, "200 eV": 7.4, "500 eV": 4.52, "1000 eV": 2.81}, "its_peak": {"eV": 76, "Å²": 9.27}, "BEB_rate_coefficient_for_Maxwellian_electrons_m³_per_s": {"kT = 2 eV": {"value": 1.5e-16, "with_the_methods'_highest_and_lowest_ionisation_energies": [1.5e-16, 1.7e-16]}, "kT = 3 eV": {"value": 1.5e-15, "with_the_methods'_highest_and_lowest_ionisation_energies": [1.5e-15, 1.6e-15]}, "kT = 5 eV": {"value": 1.1e-14, "with_the_methods'_highest_and_lowest_ionisation_energies": [1.1e-14, 1.2e-14]}, "kT = 10 eV": {"value": 6.2e-14, "with_the_methods'_highest_and_lowest_ionisation_energies": [6.2e-14, 6.3e-14]}}, "on_G₀W₀'s_levels": {"G₀W₀_levels_[binding_eV,kinetic_eV,electrons,make-up]": [[10.8, 99.4, 1, "61% Cl 3p, 35% Co 3d"], [11.3, 58.1, 2, "88% Cl 3p"], [11.5, 80.1, 1, "70% Cl 3p, 30% Co 3d"], [11.9, 34.0, 1, "89% Cl 3p"], [12.0, 24.1, 1, "98% Cl 3p"], [12.2, 31.7, 1, "91% Cl 3p"], [12.3, 23.3, 1, "98% Cl 3p"], [12.6, 156.7, 1, "75% Co 3d, 25% Cl 3p"], [12.7, 27.2, 2, "97% Cl 3p"], [12.8, 109.9, 2, "47% Co 3d, 37% Cl 3p"], [13.5, 216.4, 1, "99% Co 3d"], [14.0, 80.0, 1, "39% Co 3d, 31% H 1s"], [14.5, 140.1, 1, "65% Co 3d"], [14.8, 47.7, 1, "42% Cl 3p, 27% H 1s"], [14.8, 143.7, 1, "68% Co 3d, 21% Cl 3p"], [14.8, 193.1, 1, "90% Co 3d"], [15.2, 172.7, 1, "78% Co 3d"], [24.8, 16.1, 3, "95% Cl 3s"], [25.1, 17.6, 1, "86% Cl 3s"], [70.0, 114.0, 3, "99% Co 3p", "DFT's"], [73.4, 115.3, 3, "99% Co 3p", "DFT's"], [108.2, 60.0, 1, "99% Co 3s", "DFT's"], [111.3, 60.5, 1, "99% Co 3s", "DFT's"]], "BEB_cross_section_Å²": {"12 eV": 0.0953, "15 eV": 1.31, "20 eV": 3.59, "30 eV": 6.65, "50 eV": 9.32, "70 eV": 10.0, "100 eV": 9.99, "200 eV": 8.39, "500 eV": 5.25, "1000 eV": 3.28}, "its_peak": {"eV": 82, "Å²": 10.1}, "BEB_rate_coefficient_for_Maxwellian_electrons_m³_per_s": {"kT = 2 eV": 1.7e-16, "kT = 3 eV": 1.7e-15, "kT = 5 eV": 1.2e-14, "kT = 10 eV": 6.7e-14}, "agreement": "Its first level, at 10.76 eV, is 3% above ωB97M-V's vertical ionisation energy. Its peak is 9% above that on Hartree–Fock's levels, and its rate at kT = 3 eV is 12% above theirs."}, "in_ωB97M-V": {"dipole_moment_D": 0.08, "mean_polarisability_Å³": 8.96}, "atoms_in_ωB97X-D3(BJ)_Å": "Co 0.000 0.000 0.000; H 0.296 -1.408 -0.156; Cl -1.984 -0.425 0.457; Cl 1.963 0.535 -0.441", "notes_on_the_results": {"doubts": ["In the reference determinant of CCSD(T), CoHCl2 is a mixture of spins (⟨S²⟩ is 2.32, against 2.00 for a pure triplet), which makes CCSD(T) and B2GP-PLYP-D3(BJ) less sure."]}, "run_times": ["ωB97X-D3(BJ) relaxations of a neutral species, with its vibrations, and its single points in four functionals and with spin–orbit coupling, and its ions at that structure, its Hartree–Fock orbitals and its dipole in small fields, in PySCF (4 atoms): 820 s on 4 vCPUs (AMD EPYC).", "ωB97X-D3(BJ) single points of a neutral and its cation, with the neutral's Hartree–Fock orbitals and G0W0 levels, in PySCF (4 atoms): 66 s on 4 vCPUs (AMD EPYC)."]}